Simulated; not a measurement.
{"formula": "SrPdSn6", "space_group": "Amm2", "property": "optical response and colour of a metal", "method": {"name": "r²SCAN", "program": "dft", "known_error": "In our tests on 21 metals, its reflectance near 633 nm missed the measured one by 4 percentage points in the median, but by 19 to 28 in copper, TiN and AuAl₂, and in an earlier test by 38 in VN."}, "notes": ["The spectrum is that of independent particles, without local fields or spin–orbit coupling. The free electrons' damping isn't calculated, but taken as 0.1 eV. The transitions between bands are smeared by 0.1 eV, and their lifetimes, which would smooth peaks and dips, are left out.", "A reflectance is a flat surface's at normal incidence, and the colour is that of its mirror reflection in daylight. They and ε are means over polarisations. The film is free-standing and has that mean ε, and the sunlight is AM1.5G. The sphere is far smaller than the wavelength, and a value for a range is a mean over photon energy.", "The lowest plasmon is taken as the first energy at which ε₁ rises through zero with an ε₂ under 2, or under 5 if that zero is sharp. The strongest peak of energy loss can lie far higher. Over 8 eV ε₁ often grazes zero, so the plasmon can be many eV wide, and another zero could have counted. Its energy hasn't been tested against measurement.", "The remaining notes are on the crystal's structure and ground state.", "r²SCAN puts grey tin, the reference for Sn, about 0.1 eV per atom too far below white tin, the metal (against the real difference in Mehl et al., arXiv:2010.07168). So a metal's formation energy can be about 0.1 eV too high for each Sn atom, as our fit to measured intermetallics also finds, with a wide scatter. That changes its energy above the hull only where elemental Sn is a competing phase."], "values": {"unscreened_plasma_energy_of_free_electrons_eV": 4.92, "least_unscreened_plasma_energy_over_polarisations_eV": 3.91, "polarisation_of_plasmon_and_onset": "along a", "lowest_plasmon_eV": 13.02, "interband_onset_eV": null, "reflectance_percent": {"450 nm": 68, "550 nm": 71, "633 nm": 71, "650 nm": 71}, "permittivity_at_633_nm": {"ε1": -16, "ε2": 27}, "interband_ε2": {"0.5 eV": 118, "0.75 eV": 77, "1 eV": 57, "1.25 eV": 43, "1.5 eV": 34, "2 eV": 26, "3 eV": 12, "5 eV": 5.3}, "plasmonic_quality_−ε1/ε2_at_633_nm": 0.58, "colour_CIELAB": {"L*": 87, "a*": 0, "b*": 2, "C*": 2}, "sunlight_absorbed_by_an_opaque_piece_percent": 28, "daylight_through_a_10_nm_film_percent": 17, "width_of_hyperbolic_range_eV": 0.0, "absorption_of_a_small_sphere_in_water_um2_per_um3": {"400 to 700 nm": 12, "700 to 1350 nm": 3.1}, "mean_interband_ε2_from_800_to_2500_nm": 62}, "structure": {"cell": {"a": 4.316, "b": 8.711, "c": 11.441}, "sites": [["Sr", "2a", 0, 0, 0], ["Pd", "2a", 0, 0, 0.401], ["Sn", "2b", 0.5, 0, 0.2395], ["Sn", "2b", 0.5, 0, 0.757], ["Sn", "4d", 0, 0.2465, 0.7465], ["Sn", "4e", 0.5, 0.172, 0.5038]], "relaxed_in": "r²SCAN", "starting_structure": "a calculated one from the Alexandria database"}, "ground_state": {"method": "r²SCAN", "program": "dft", "energy_above_hull_meV_per_atom": 143, "magnetic_order": "none"}, "notes_on_the_results": {"notes": ["The free electrons' plasma energy is 4.92 eV (5.7 along a, 5.0 along b and 3.9 along c). The plasmon is given for light polarised along a, where the crystal conducts best. With the transitions between bands, the lowest plasmon lies at 13.02 eV, where that polarisation's ε₁ rises through zero and ε₂, with the free electrons' part, is 0.35.", "For light polarised along a, the ε₂ of the transitions between bands is already over 1 at 0.3 eV, the lowest energy that is looked at, so no onset is given. A clear window, in which it stays under 1 just above the plasmon, is looked for only where the plasmon lies under 5 eV.", "At 633 nm, by axis, ε is −21 + 24i along a, −19 + 29i along b and −7.7 + 29i along c. Depending on the polarisation, it reflects 75% along a, 73% along b and 64% along c, a contrast of 10 points by the unrounded values.", "The absorption of a small sphere of it in water has no strong, clear peak between 0.5 and 5 eV, but rises to 94 μm² per μm³ by 5 eV. The sphere's plasmon needs ε₁ near −3.5 and a small ε₂."]}, "run_times": {"this_property": ["r²SCAN single point with independent-particle optics (8 atoms, 288 k-points, 144-point k-mesh for the optics, 128 bands, k·p interpolation between the k-points): 4.0 min on 4 vCPUs (Intel Xeon)."]}}